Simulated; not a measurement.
{"formula": "Nb(S2)(P2S6)", "space_group": "Cmce", "property": "phonon spectrum", "method": {"name": "harmonic phonons by finite displacements in r²SCAN+rVV10", "program": "The DFT code for the forces and phonopy 4.13 for the interpolation, with our own scripts for the force constants and sums", "known_error": "In our tests of r²SCAN on insulators without moments, the highest optical frequency at Γ, without any longitudinal shift, was typically 1.3% from the measured one (91 crystals) and the entropy at 298 K 1.2% (62), with nine in ten within about 6 and 4%, but one soft polar mode was 30% too low."}, "notes": ["The force constants are from frozen waves at 6 distinct wavevectors, on a superlattice that is at least 19 Å across.", "The LO–TO splitting is from Born charges and ε∞ found by perturbation theory with r²SCAN.", "The sums over the modes are given whether or not the crystal survives to each temperature, and leave out anharmonicity and thermal expansion.", "An instability between the calculated wavevectors could be missed, as could a weak one to a uniform strain.", "The Debye temperature is that of a Debye spectrum with the same mean frequency, and can lie far from the usual one, which rests on the sound waves.", "The dispersion's lines are in the reciprocal axes of the conventional cell, and run from Γ up to the wave that doubles the primitive cell. A point with * is interpolated, which is least sure for the lowest branches, and can make a real mode imaginary. At ζ = 0 the longitudinal modes have their shift for that direction. Only the lowest and the highest modes are listed, and … stands for the rest.", "Wavevectors q are in the reciprocal axes of the conventional cell.", "The remaining notes are on the crystal's structure and ground state.", "A real form can lie above another if it is made at high pressure or temperature. DFT can also misrank two forms, as r²SCAN puts rutile above anatase, and hcp Co above bcc.", "The gap in r²SCAN+rVV10 is typically 20 to 30% too narrow, by our tests."], "caution": "Some of these results are doubtful; see the notes after them.", "structure": {"cell": {"a": 20.206, "b": 11.619, "c": 9.576}, "sites": [["Nb", "8d", 0.0705, 0, 0], ["P", "16g", 0.1889, 0.1862, 0.0162], ["S", "8f", 0, 0.014, 0.7845], ["S", "8f", 0, 0.143, 0.1253], ["S", "16g", 0.113, 0.1896, 0.8822], ["S", "16g", 0.1668, 0.0754, 0.1673], ["S", "16g", 0.2178, 0.1476, 0.5778]], "relaxed_in": "r²SCAN+rVV10", "starting_structure": "a measured one from the Crystallography Open Database"}, "values": {"has_imaginary_modes": null, "highest_frequency_cm-1": 639, "optical_frequencies_at_gamma_cm-1": [24, 34, 41, 44, 45, 54, 56, 57, 62, 74, 81, 83, 85, 91, 93, 100, 102, 104, 109, 112, 122, 126, 127, 132, 136, 137, 137, 147, 147, 152, 154, 155, 155, 157, 157, 160, 162, 166, 167, 175, 177, 180, 181, 182, 183, 184, 185, 194, 197, 197, 202, 202, 205, 219, 227, 232, 232, 233, 233, 233, 233, 238, 240, 244, 246, 251, 252, 260, 261, 273, 274, 280, 280, 287, 288, 290, 291, 302, 302, 317, 318, 319, 322, 324, 326, 329, 332, 333, 335, 341, 341, 352, 353, 367, 368, 370, 370, 386, 387, 388, 389, 431, 432, 432, 433, 539, 540, 541, 545, 555, 560, 564, 570, 577, 578, 584, 586, 610, 613, 614, 618, 620, 627, 628, 629, 629, 632, 634, 638], "frequencies_at_zone_boundary_cm-1": {"q = (1, 0, 0)": [16, 30, 31, 38, 38, 38, 49, 62, 65, 66, 79, 80, 84, 90, 92, 93, 97, 101, 103, 103, 106, 108, 109, 112, 118, 118, 124, 125, 130, 132, 136, 136, 142, 146, 146, 148, 149, 150, 152, 155, 161, 163, 169, 172, 179, 180, 181, 186, 187, 192, 196, 197, 199, 202, 226, 226, 227, 230, 232, 233, 233, 234, 238, 239, 243, 243, 246, 252, 252, 258, 259, 260, 262, 264, 269, 270, 290, 291, 295, 299, 303, 307, 317, 317, 319, 325, 326, 326, 327, 327, 328, 329, 344, 345, 352, 353, 368, 369, 369, 370, 387, 388, 392, 399, 431, 432, 432, 433, 539, 540, 545, 547, 555, 559, 577, 578, 578, 584, 586, 595, 611, 612, 614, 616, 622, 626, 627, 629, 631, 632, 633, 639], "q = (0, 0, 1/2)": [24, 24, 26, 26, 32, 32, 36, 36, 55, 55, 67, 67, 69, 69, 84, 84, 95, 95, 102, 102, 108, 108, 114, 114, 129, 129, 135, 135, 136, 136, 148, 148, 150, 150, 155, 155, 156, 156, 161, 161, 166, 166, 177, 177, 182, 182, 184, 184, 184, 184, 192, 192, 199, 199, 204, 204, 224, 224, 232, 232, 233, 233, 233, 233, 238, 238, 244, 244, 256, 256, 258, 258, 274, 274, 280, 280, 287, 287, 291, 291, 302, 302, 318, 318, 320, 320, 325, 325, 331, 331, 333, 333, 341, 341, 353, 353, 368, 368, 370, 370, 387, 387, 389, 389, 432, 432, 432, 432, 541, 541, 544, 544, 556, 556, 565, 565, 578, 578, 585, 585, 613, 613, 616, 616, 624, 624, 629, 629, 634, 634, 635, 635], "q = (1/2, 1/2, 1/2)": [26, 26, 30, 30, 41, 41, 48, 48, 53, 53, 70, 70, 79, 79, 93, 93, 96, 96, 102, 102, 105, 105, 118, 118, 120, 120, 130, 130, 133, 133, 142, 142, 144, 144, 153, 153, 156, 156, 156, 156, 168, 168, 173, 173, 173, 173, 188, 188, 191, 191, 194, 194, 196, 196, 212, 212, 228, 228, 232, 232, 235, 235, 239, 239, 240, 240, 248, 248, 254, 254, 256, 256, 266, 266, 282, 282, 289, 289, 291, 291, 303, 303, 318, 318, 323, 323, 325, 325, 328, 328, 332, 332, 343, 343, 353, 353, 368, 368, 369, 369, 388, 388, 392, 392, 432, 432, 432, 432, 542, 542, 544, 544, 562, 562, 571, 571, 578, 578, 585, 585, 614, 614, 616, 616, 625, 625, 627, 627, 634, 634, 635, 635], "q = (1/2, 1/2, 0)": [26, 26, 29, 29, 35, 35, 50, 50, 57, 57, 74, 74, 77, 77, 90, 90, 96, 96, 97, 97, 112, 112, 116, 116, 121, 121, 128, 128, 132, 132, 143, 143, 145, 145, 153, 153, 155, 155, 158, 158, 168, 168, 173, 173, 174, 174, 186, 186, 191, 191, 193, 193, 199, 199, 211, 211, 228, 228, 232, 232, 235, 235, 239, 239, 242, 242, 248, 248, 251, 251, 258, 258, 266, 266, 282, 282, 289, 289, 291, 291, 303, 303, 318, 318, 324, 324, 325, 325, 328, 328, 332, 332, 343, 343, 353, 353, 368, 368, 369, 369, 388, 388, 393, 393, 432, 432, 433, 433, 541, 541, 544, 544, 563, 563, 574, 574, 579, 579, 585, 585, 612, 612, 617, 617, 623, 623, 628, 628, 631, 631, 638, 638], "q = (1, 0, 1/2)": [33, 33, 34, 34, 46, 46, 49, 49, 58, 58, 85, 85, 87, 87, 94, 94, 95, 95, 100, 100, 110, 110, 110, 110, 118, 118, 129, 129, 130, 130, 138, 138, 143, 143, 143, 143, 151, 151, 152, 152, 162, 162, 170, 170, 180, 180, 188, 188, 190, 190, 195, 195, 199, 199, 226, 226, 230, 230, 232, 232, 233, 233, 236, 236, 242, 242, 250, 250, 257, 257, 258, 258, 263, 263, 270, 270, 290, 290, 297, 297, 304, 304, 317, 317, 322, 322, 326, 326, 327, 327, 328, 328, 344, 344, 352, 352, 368, 368, 369, 369, 387, 387, 395, 395, 432, 432, 432, 432, 541, 541, 548, 548, 556, 556, 577, 577, 580, 580, 585, 585, 613, 613, 614, 614, 626, 626, 627, 627, 632, 632, 636, 636]}, "dispersion_cm-1": {"(ζ, 0, 0)": {"ζ = 0": [0, 0, 0, 24, 34, 41, 44, 45, 54, 56, 57, 62, 74, 81, 83, 85, 91, "…", 629, 629, 632, 634, 638], "ζ = 1/2*": [12, 24, 31, 37, 44, 45, 48, 49, 53, 58, 60, 63, 82, 82, 85, "…", 629, 630, 632, 633, 638], "ζ = 1": [16, 30, 31, 38, 38, 38, 49, 62, 65, 66, 79, 80, 84, 90, 92, 93, "…", 629, 631, 633, 633, 639]}, "(0, ζ, 0)": {"ζ = 0": [0, 0, 0, 24, 34, 41, 44, 45, 54, 56, 57, 62, 74, 81, 83, 85, 91, "…", 629, 629, 632, 637, 638], "ζ = 1/2*": [22, 28, 37, 41, 42, 43, 45, 52, 52, 61, 62, 67, 68, 75, 82, "…", 629, 630, 631, 637, 638], "ζ = 1": [16, 30, 31, 38, 38, 38, 49, 62, 65, 66, 79, 80, 84, 90, 92, 93, "…", 629, 631, 633, 633, 639]}, "(0, 0, ζ)": {"ζ = 0": [0, 0, 0, 24, 35, 41, 44, 45, 54, 56, 57, 62, 74, 82, 83, 85, 91, "…", 629, 632, 634, 634, 638], "ζ = 1/4*": [14, 14, 18, 26, 33, 37, 41, 46, 48, 58, 62, 63, 73, 76, 82, 88, "…", 629, 633, 634, 634, 637], "ζ = 1/2": [24, 24, 26, 26, 32, 32, 36, 36, 55, 55, 67, 67, 69, 69, 84, 84, 95, 95, 102, 102, 108, 108, 114, 114, 129, 129, 135, 135, 136, 136, "…", 616, 616, 624, 624, 629, 629, 634, 634, 635, 635]}}, "density_of_states": {"bin_width_cm-1": 40, "percent_of_modes": [4, 6, 9, 12, 11, 8, 8, 7, 9, 6, 3, 0, 0, 4, 5, 9]}, "mean_frequency_cm-1": 283, "mean_frequency_by_element_cm-1": {"Nb": 231, "P": 402, "S": 260}, "debye_temperature_of_the_mean_frequency_K": 543, "widest_gap_cm-1": 106, "branch_groups": [{"branches": 82, "range_cm-1": [0, 308], "kinetic_energy_percent": {"S": 81, "P": 10}}, {"branches": 12, "range_cm-1": [317, 345], "kinetic_energy_percent": {"S": 57, "Nb": 34}}, {"branches": 2, "range_cm-1": [352, 354], "kinetic_energy_percent": {"S": 51, "Nb": 47}}, {"branches": 4, "range_cm-1": [367, 370], "kinetic_energy_percent": {"S": 50, "P": 49}}, {"branches": 4, "range_cm-1": [386, 399], "kinetic_energy_percent": {"S": 85, "P": 14}}, {"branches": 4, "range_cm-1": [431, 433], "kinetic_energy_percent": {"S": 97}}, {"branches": 4, "range_cm-1": [539, 548], "kinetic_energy_percent": {"P": 55, "S": 45}}, {"branches": 8, "range_cm-1": [555, 595], "kinetic_energy_percent": {"S": 71, "P": 28}}, {"branches": 12, "range_cm-1": [610, 639], "kinetic_energy_percent": {"P": 61, "S": 39}}], "zero_point_energy_meV_per_atom": 52.7, "vibrational_free_energy_meV_per_atom": {"50 K": 52, "100 K": 49, "200 K": 36, "298 K": 13, "600 K": -94, "1000 K": -292}, "vibrational_entropy_J_per_K_mol_atoms": {"50 K": 3.0, "100 K": 8.1, "200 K": 17.9, "298 K": 25.6, "600 K": 41.3, "1000 K": 53.6}, "isochoric_heat_capacity_J_per_K_mol_atoms": {"50 K": 4.7, "100 K": 10.6, "200 K": 17.6, "298 K": 20.7, "600 K": 23.7, "1000 K": 24.5}, "isochoric_specific_heat_at_298_K_J_per_g_K": 0.555, "mean_on_site_force_constant_N_per_m": {"Nb": 366, "P": 376, "S": 177}, "rms_displacement_along_one_axis_at_298_K_Å": null, "rms_displacement_along_one_axis_at_0_K_Å": null, "rms_displacement_by_axis_at_298_K_Å": null}, "ground_state": {"method": "r²SCAN+rVV10", "program": "dft", "energy_above_hull_meV_per_atom": 10, "magnetic_order": "none"}, "notes_on_the_results": {"notes": ["The optical frequencies at Γ are without the shift of the longitudinal modes, which takes none above the highest.", "The zone's boundary is listed only where a wave doubles the cell. The softest mode there has 74% of its kinetic energy on S and 22% on P. S moves furthest.", "A mode at Γ or on the zone's boundary is too soft, beside the calculation's noise, to be sure of its frequency or that it's real, so the displacements are unsettled and may be far off, and the sums at 50 to 200 K are less sure than the rest.", "The remaining notes are on the crystal's structure and ground state.", "The crystal lies 10 meV per atom above another structure of this formula, a measured one (COD 1536801) in space group P-4n2."]}, "run_times": {"this_property": ["r²SCAN+rVV10 single point, 159 runs: from 25 s (44 atoms, 32 k-points) to 1.8 min (88 atoms, 16 k-points) on 16 vCPUs, summing to 2.9 h.", "r²SCAN DFPT permittivity and Born charges with their ground state (44 atoms, 16 k-points, further k-points of its own for the field's response): 50 s on 16 vCPUs (AMD EPYC).", "phonopy, phonon spectrum and thermal properties from given force constants (44 atoms): 9 s on 4 vCPUs (AMD EPYC).", "phonopy, phonon density of states from given force constants (44 atoms): 4 s on 4 vCPUs (AMD EPYC).", "phonopy, phonon dispersion from given force constants (44 atoms): 3 s on 4 vCPUs (AMD EPYC).", "Together these used 46 vCPU-hours."]}}